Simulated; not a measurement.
{"formula": "Tl4Au6S5", "space_group": "P31m", "property": "electric field gradients and quadrupole couplings", "method": {"name": "r²SCAN+rVV10", "program": "dft", "known_error": "These runs use's own PAW data, which differ from the ground state's."}, "notes": ["The gradients are for atoms at rest. Vzz is the tensor's principal value of largest size. A coupling is the size of eQVzz/h, for the isotope's tabulated quadrupole moment Q (Stone, IAEA, INDC(NDS)-0833, 2021). A site's number counts its element's sites in the structure's order.", "Spin–orbit coupling is left out, which can move the gradients at and beside Tl and Au. In our tests it moved some heavy elements' by next to nothing, and Bi's in Bi₂Se₃ by over half.", "We haven't compared a gradient at Tl1 and Tl2 with measurement, so the known error doesn't cover it.", "The remaining notes are on the crystal's structure and ground state.", "Without spin–orbit coupling, a narrow gap in r²SCAN+rVV10 of a compound of Sb, Te, Hg or Tl can be too wide as well as too narrow.", "With spin–orbit coupling a gap in r²SCAN+rVV10 is usually too narrow, so it needn't be nearer the real one than the gap without."], "caution": "The crystal's structure or ground state is in some doubt; see the notes after the results.", "structure": {"cell": {"a": 9.91, "c": 4.507}, "sites": [["Tl", "1a", 0, 0, 0], ["Tl", "3c", 0.4109, 0, 0.4131], ["Au", "6d", 0.1757, 0.7324, 0.8432], ["S", "2b", "1/3", "2/3", 0.1171], ["S", "3c", 0.7671, 0, 0.5617]], "relaxed_in": "r²SCAN+rVV10", "starting_structure": "a calculated one, made by putting other elements into a structure from the Materials Project or the Crystallography Open Database and relaxing it with the learned potential PET-OMat"}, "values": {"sites": {"Tl1": {"Vzz_1e21_V_per_m2": -10.9, "asymmetry": 0.0}, "Tl2": {"Vzz_1e21_V_per_m2": 7.13, "asymmetry": 0.62}, "Au": {"Vzz_1e21_V_per_m2": -51.0, "asymmetry": 0.16, "Vzz_axis": "towards a neighbouring S", "isotope": "197Au", "quadrupole_coupling_size_MHz": 674, "highest_NQR_line_MHz": 339}, "S1": {"Vzz_1e21_V_per_m2": -4.55, "asymmetry": 0.0, "isotope": "33S", "quadrupole_coupling_size_MHz": 7.63, "highest_NQR_line_MHz": 3.82}, "S2": {"Vzz_1e21_V_per_m2": -11.0, "asymmetry": 0.14, "isotope": "33S", "quadrupole_coupling_size_MHz": 18.5, "highest_NQR_line_MHz": 9.3}}}, "ground_state": {"method": "r²SCAN+rVV10", "program": "dft", "energy_above_hull_meV_per_atom": 67, "magnetic_order": "none"}, "notes_on_the_results": {"notes": ["By Löwdin's projections in the DFT code, Au's d orbitals hold 9.63 electrons, and dxy + dx²−y² − (dxz + dyz)/2 − dz² is +0.24, with z along the axis of Vzz. These counts move charge from anions to cations, so they compare only between sites with like neighbours, and to about 0.03 electron. A positive imbalance makes Vzz more positive, but uneven p orbitals, which aren't counted, often outweigh it.", "The gradient at Au is less sure than the known error says. Those of linear gold(I) were 11 to 38% too small, and those of square-planar gold(III) up to 1.9 mm/s off, most of all where the measured one is near zero.", "The remaining notes are on the crystal's structure and ground state.", "The crystal's strongest bonds, judged by their lengths, formed layers before its relaxation, and now form a three-dimensional network."]}, "run_times": {"this_property": ["r²SCAN+rVV10 single point with electric field gradients (15 atoms, 128 k-points): 57 s on 4 vCPUs (Intel Xeon).", "r²SCAN+rVV10 single point (15 atoms, 128 k-points): 89 s on 4 vCPUs (Intel Xeon).", "Together these used 9.7 vCPU-minutes."]}}